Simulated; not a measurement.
{"formula": "HgCdTe2", "space_group": "Cm", "property": "point defect", "of": {"defect": "Cd vacancy", "site": ["Cd", "2a", 0.7501, 0, 0.2491]}, "method": {"name": "r²SCAN+rVV10 supercell at one k-point, searched from several starting structures in PBEsol, corrected for its size, and set against HSE06's band edges", "program": "VASP 6.6.1, with our DFT code for the band edges and the permittivity, and pydefect 0.10.1 for the correction", "known_error": "This sort of defect wasn't checked systematically, but donors' levels deeper than 0.1 eV were 0.4 eV from measured ones on average, and anion vacancies' 0.6 eV; formation energies were 0.5 eV off for Schottky and Frenkel pairs, nearly all in halides, and a like calculation of neutral oxygen vacancies was 0.8 eV off."}, "notes": ["At a charge of 0 or above, the vacancy's holes can bond the anions around it in many ways. So further starting structures brought those anions together, or moved one towards the empty site. The most promising new structures, if any, were also relaxed in r²SCAN+rVV10, and count where it finds them clearly lower. A still lower one isn't ruled out.", "Only the nearest neighbours are listed, so longer bonds may be left out.", "The remaining notes are on the crystal's structure and ground state.", "The ground state's two gaps alone don't show whether spin–orbit coupling has inverted the bands.", "With spin–orbit coupling a gap in r²SCAN+rVV10 is usually too narrow, unless the bands are inverted, so it needn't be nearer the real one than the gap without."], "caution": "Some of these results are doubtful; see the notes after them.", "structure": {"cell": {"a": 15.299, "b": 4.614, "c": 7.979, "beta": 100.05}, "sites": [["Hg", "2a", 0, 0, 0], ["Hg", "2a", 0.25, 0, 0.7497], ["Cd", "2a", 0.5001, 0, 0.4996], ["Cd", "2a", 0.7501, 0, 0.2491], ["Te", "2a", 0.1878, 0, 0.0629], ["Te", "2a", 0.4376, 0, 0.812], ["Te", "2a", 0.6872, 0, 0.5613], ["Te", "2a", 0.9374, 0, 0.3134]], "relaxed_in": "r²SCAN+rVV10", "starting_structure": "a calculated one from the Alexandria database"}, "values": {"host_band_gap_eV": 0.73, "stable_charges": [0, -2], "transition_levels": [{"charges": "0/-2", "above_valence_band_eV": 0.22, "below_conduction_band_eV": 0.51}], "formation_energy_with_fermi_level_at_valence_band_top_eV": {"+2": 1.61, "0": 1.37, "-2": 1.81}, "formation_energy_with_fermi_level_in_mid_gap_eV": 1.09, "growth_for_these_energies": {"favours_the_defect": "most", "chemical_potentials_from_elements_at_0_K_eV": {"Cd": -1.03}, "in_equilibrium_with": ["elemental Te", "solid CdTe from the Materials Project"]}, "opposite_growth": {"chemical_potentials_from_elements_at_0_K_eV": {"Cd": -0.71}, "in_equilibrium_with": ["elemental Hg", "solid CdTe from the Materials Project", "solid HgTe from the Materials Project"], "adds_to_formation_energy_eV": 0.32}}, "ground_state": {"method": "r²SCAN+rVV10", "program": "our DFT code", "energy_above_hull_meV_per_atom": 5, "magnetic_order": "none"}, "notes_on_the_results": {"notes": ["Charges from +2 to −2 were calculated, in a supercell of 48 atoms whose images lie 12.2 Å apart. There, at one mean-value k-point, away from Γ, VASP relaxed 29 defect structures with PBEsol, and then, with r²SCAN+rVV10, the best at each charge that the defect held. A relaxation stops, often at its first step in the second functional, once it is predicted to gain under 4 meV more in the first or 8 meV in the second, and that gain is counted. One that runs out of steps may have up to 50 meV left. The size correction (after Kumagai and Oba) uses a static permittivity taken as 13.8 to 15.3 by axis. In our DFT code's perturbation theory with r²SCAN a polar vibration is too near zero in frequency to fix the permittivity, and that vibration is taken as real and very soft. That functional gives this crystal a direct gap of only 0.35 eV, so the permittivity is a rough one, from a coarse k-mesh that avoids the points of high symmetry. Of two sites it is on the one that is lowest at a charge of −2, by 0.00 eV in PBEsol. Its other charges were started only there, and on another site its levels may differ.", "Aligned by the mean electrostatic potential, HSE06's valence-band top lies 0.21 eV below r²SCAN+rVV10's, and its conduction-band bottom 0.21 eV above r²SCAN+rVV10's, whose gap is 0.30 eV with the supercell's settings. These values leave out spin–orbit coupling, which narrows the ground state's gap by 0.25 eV. Unless it is said below, a deep level stays put while those edges move, so its depth changes by that edge's shift.", "The level (0/−2) takes more than one electron at once (negative U), and there the charge −1 lies 0.13 eV higher by a hydrogen-like estimate. No positive state was found to be stable in the gap (though the crossing (+2/0) lies only 0.12 eV inside the valence band).", "At a charge of −2, its 4 nearest Te (at first 2.82 Å away) move about 0.3 Å inwards. At a charge of 0, one Te atom nearby moves 1.0 Å towards the site, and then has 1 Hg at 2.84 Å, 1 Te at 2.84 Å and 1 Cd at 2.90 Å, while one other Te atom moves 0.8 Å towards the site.", "At a charge of +2 it or the atoms near it can rearrange, but the best such structure that was found misses being stable by 0.23 eV where it comes nearest: one Te atom nearby moves 1.9 Å towards the site, and then has 2 Te at 2.81 Å and 1 Hg at 3.17 Å.", "These energies put the crystal 5 meV per atom above its competing phases of other formulas, which is within the functional's error, so it is taken as level with them, which narrows the chemical potentials' range or fixes them.", "Another form of this crystal is 1 meV per atom lower, so this one may be unstable to a distortion that this supercell can't hold.", "The remaining notes are on the crystal's structure and ground state.", "In r²SCAN+rVV10, a gap as narrow as this crystal's is often half the real one, or less."]}, "run_times": {"this_property": ["Our DFT code, r²SCAN single point, 2 runs (8 atoms): 9 s (36 k-points) and 19 s (128 k-points) on 4 vCPUs (AMD EPYC).", "Our DFT code, r²SCAN single point with band energies (8 atoms, 80 k-points, bands at 141 k-points): 17 s on 16 vCPUs (AMD EPYC).", "Our DFT code, r²SCAN single point with band energies, 3 runs (8 atoms, 80 k-points): from 10 s (bands at 5 k-points) to 19 s (bands at 4 k-points) on 4 vCPUs (AMD EPYC), summing to 39 s.", "Our DFT code, HSE06 single point (8 atoms, 64 k-points): 2.7 min on 16 vCPUs (AMD EPYC).", "Our DFT code, r²SCAN DFPT permittivity and Born charges with their ground state (8 atoms, 36 k-points): 2.2 min on 16 vCPUs (AMD EPYC).", "Our DFT code, r²SCAN DFPT Γ-point phonons with their ground state (8 atoms, 36 k-points): 10 min on 16 vCPUs (AMD EPYC).", "pydefect, finite-size charge corrections, 22 runs: 2 to 3 s each on 4 vCPUs, summing to 51 s.", "Its runs, timed or not, include those on the perfect crystal, and any on an element, but not those behind its hull of competing phases."]}}